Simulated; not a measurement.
{"formula": "BaRh2O4", "space_group": "Pmmn", "property": "electric field gradients and quadrupole couplings", "method": {"name": "r²SCAN", "program": "dft", "known_error": "In our tests on 74 crystals, 83 quadrupole couplings of various elements lay typically 10% from the measured ones, and within 25% four times in five, though small ones can be far off."}, "notes": ["The gradients are for atoms at rest. Vzz is the tensor's principal value of largest size. A coupling is the size of eQVzz/h, for the isotope's tabulated quadrupole moment Q (Stone, IAEA, INDC(NDS)-0833, 2021). A site's number counts its element's sites in the structure's order.", "The remaining notes are on the crystal's structure and ground state.", "In our tests on compounds of Rh, Ir, Pd, Pt or Au with oxygen or a halogen, the gap in r²SCAN was typically 30 to 50% narrower than HSE06's, which may itself be too wide."], "structure": {"origin_choice": 2, "cell": {"a": 6.231, "b": 11.932, "c": 5.406}, "sites": [["Ba", "2a", 0.25, 0.25, 0.1357], ["Ba", "2b", 0.25, 0.75, 0.455], ["Rh", "4c", 0, 0, 0], ["Rh", "4e", 0.25, 0.0036, 0.4997], ["O", "4e", 0.25, 0.0855, 0.8304], ["O", "4e", 0.25, 0.5813, 0.1652], ["O", "8g", 0.0036, 0.5866, 0.6661]], "relaxed_in": "r²SCAN", "starting_structure": "a guess, made by putting other elements into another crystal's structure, and relaxing or resizing it with learned potentials"}, "values": {"sites": {"Ba1": {"Vzz_1e21_V_per_m2": -22.3, "asymmetry": 0.4, "isotope": "137Ba", "quadrupole_coupling_size_MHz": 127, "highest_NQR_line_MHz": 65.3}, "Ba2": {"Vzz_1e21_V_per_m2": -28.3, "asymmetry": 0.45, "isotope": "137Ba", "quadrupole_coupling_size_MHz": 162, "highest_NQR_line_MHz": 83.5}, "Rh1": {"Vzz_1e21_V_per_m2": -5.03, "asymmetry": 0.34}, "Rh2": {"Vzz_1e21_V_per_m2": -3.13, "asymmetry": 0.46}, "O1": {"Vzz_1e21_V_per_m2": -4.62, "asymmetry": 0.02, "Vzz_axis": "at 57° to its shortest bond (to Rh)", "isotope": "17O", "quadrupole_coupling_size_MHz": 2.86, "highest_NQR_line_MHz": 0.859}, "O2": {"Vzz_1e21_V_per_m2": -4.66, "asymmetry": 0.09, "Vzz_axis": "at 57° to its shortest bond (to Rh)", "isotope": "17O", "quadrupole_coupling_size_MHz": 2.89, "highest_NQR_line_MHz": 0.864}, "O3": {"Vzz_1e21_V_per_m2": -3.41, "asymmetry": 0.15, "Vzz_axis": "at 59° to its shortest bond (to Rh)", "isotope": "17O", "quadrupole_coupling_size_MHz": 2.11, "highest_NQR_line_MHz": 0.63}}}, "ground_state": {"method": "r²SCAN", "program": "dft", "energy_above_hull_meV_per_atom": 1, "magnetic_order": "none"}, "notes_on_the_results": {"notes": ["By Löwdin's projections, O1's p orbital along the axis of Vzz holds 1.70 electrons, and the two across it 1.60 each on average; O2's p orbital along the axis of Vzz holds 1.70 electrons, and the two across it 1.60 each on average; O3's p orbital along the axis of Vzz holds 1.69 electrons, and the two across it 1.61 each on average. These counts move charge from anions to cations, so they compare only between sites with like neighbours, and to about 0.03 electron. In our tests an imbalance of under 0.2 electron followed the gradient poorly."]}, "run_times": {"this_property": ["r²SCAN single point with electric field gradients (28 atoms, 100 k-points): 9 s on 16 vCPUs (AMD EPYC).", "r²SCAN single point (28 atoms, 100 k-points): 17 s on 16 vCPUs (AMD EPYC).", "Together these used 6.9 vCPU-minutes."]}}